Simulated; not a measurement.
{"formula": "MoSi2", "space_group": "Pnma", "property": "optical response and colour of a metal", "method": {"name": "r²SCAN", "program": "dft", "known_error": "In our tests on 21 metals, its reflectance near 633 nm missed the measured one by 4 percentage points in the median, but by 19 to 28 in copper, TiN and AuAl₂, and in an earlier test by 38 in VN."}, "notes": ["The spectrum is that of independent particles, without local fields or spin–orbit coupling. The free electrons' damping isn't calculated, but taken as 0.1 eV. The transitions between bands are smeared by 0.1 eV, and their lifetimes, which would smooth peaks and dips, are left out.", "A reflectance is a flat surface's at normal incidence, and the colour is that of its mirror reflection in daylight. They and ε are means over polarisations. The film is free-standing and has that mean ε, and the sunlight is AM1.5G. The sphere is far smaller than the wavelength, and a value for a range is a mean over photon energy."], "caution": "Some of these results are doubtful; see the notes after them.", "structure": {"cell": {"a": 6.05, "b": 3.333, "c": 8.376}, "sites": [["Mo", "4c", 0.2487, 0.25, 0.1739], ["Si", "4c", 0.3649, 0.25, 0.4627], ["Si", "4c", 0.4331, 0.25, 0.8789]], "relaxed_in": "r²SCAN", "starting_structure": "a calculated one from the Alexandria database"}, "values": {"unscreened_plasma_energy_of_free_electrons_eV": null, "polarisation_of_plasmon_and_onset": "none, as they are those of the mean ε", "lowest_plasmon_eV": null, "interband_onset_eV": null, "reflectance_percent": {"450 nm": 48, "550 nm": 45, "633 nm": 43, "650 nm": 43}, "permittivity_at_633_nm": {"ε1": 21, "ε2": 7.7}, "interband_ε2": {"0.5 eV": 8.1, "0.75 eV": 4.7, "1 eV": 5.0, "1.25 eV": 6.3, "1.5 eV": 6.9, "2 eV": 7.8, "3 eV": 19, "5 eV": 21}, "colour_CIELAB": {"L*": 73, "a*": -1, "b*": -4, "C*": 4}, "sunlight_absorbed_by_an_opaque_piece_percent": 57, "daylight_through_a_10_nm_film_percent": 28, "width_of_hyperbolic_range_eV": 0.0, "absorption_of_a_small_sphere_in_water_um2_per_um3": {"400 to 700 nm": 3.8, "700 to 1350 nm": 1.5}, "mean_interband_ε2_from_800_to_2500_nm": 5.8}, "ground_state": {"method": "r²SCAN", "program": "dft", "energy_above_hull_meV_per_atom": 8, "magnetic_order": "none"}, "notes_on_the_results": {"notes": ["In this method it is a semimetal, whose few free carriers depend on how the Fermi level is smeared. Their plasma energy comes out about 1.5 eV (1.4 along a, 1.4 along b and 1.7 along c), which is too rough to count as a value, and the plasmon gets none either.", "Up to 8 eV, the mean ε₂ of the transitions between bands has local peaks of 22 at 3.5 eV and 23 at 5.2 eV. It is already over 1 at 0.3 eV, the lowest energy that is looked at, so no onset is given.", "At 633 nm, depending on the polarisation, it reflects 41% along a, 41% along b and 47% along c, a contrast of 6 points.", "The absorption of a small sphere of it in water has no strong, clear peak between 0.5 and 5 eV, but rises to 20 μm² per μm³ by 5 eV. The sphere's plasmon needs ε₁ near −3.5 and a small ε₂.", "From 3.91 eV to 4.21 eV, ε₁ is negative for one polarisation and positive for another, and that is the widest of several such stretches. But to count as hyperbolic it has to be larger in size than ε₂ in both, and no such range is 0.05 eV wide. Within that stretch it comes nearest at 4.04 eV, where ε is 10 + 18i along a, 15 + 19i along b and −2.9 + 23i along c.", "The remaining notes are on the crystal's structure and ground state.", "The crystal lies 8 meV per atom above another structure of this formula, a measured one (COD 1010282) in space group I4/mmm."]}, "run_times": {"this_property": ["r²SCAN single point with independent-particle optics (12 atoms, 360 k-points, 73 empty bands): 22 min on 4 vCPUs (AMD EPYC)."]}}